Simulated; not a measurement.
{"formula": "Rb2K2IrO4", "space_group": "C2/m", "property": "magnetic ordering temperature, exchange couplings and magnons", "method": {"name": "r²SCAN fit to collinear orders' energies, with a classical Monte Carlo", "program": "The DFT code and UppASD 6.0.2", "known_error": "On insulators in our tests, it came within a quarter of the measured ordering temperature for 8 of 17, and was mostly too high."}, "notes": ["These values belong to the calculated collinear order, which may well not be the real one, and another order would have others.", "The couplings are from the energies of collinear orders, with the relaxed crystal held. 20 runs were made, in cells of up to 36 atoms. The k-meshes have 12 to 32 points.", "The model leaves out anisotropy, which can hold a collinear order against a small gain.", "The Curie–Weiss temperature is much rougher than an ordering temperature, and can have the wrong sign where couplings compete.", "A coupling's neighbours are the number of such pairs that an atom of its first site has, on average.", "With the same couplings, quantum spins S would have mean-field and Curie–Weiss temperatures (S + 1)/S times as large as these classical ones.", "The values leave out spin–orbit coupling.", "The remaining notes are on the crystal's structure and ground state.", "The magnetic orders were compared without spin–orbit coupling, which is strong on Ir, and can change which is lowest.", "r²SCAN can choose the wrong magnetic order, or give one to a crystal that really has none."], "caution": "Some of these results are doubtful; see the notes after them.", "values": {"neel_temperature_K": null, "mean_field_temperature_K": null, "curie_weiss_temperature_K": -11, "model_keeps_the_order": false, "magnon_bandwidth_meV": null, "mean_spins_with_what_they_induce_μB": {"Ir": 3.0}, "chief_couplings": [{"pair": "Ir–Ir", "distance_Å": 5.59, "neighbours": 4, "spins": "half opposed", "J_meV": -0.14}, {"pair": "Ir–Ir", "distance_Å": 6.39, "neighbours": 2, "spins": "opposed", "J_meV": -0.96}, {"pair": "Ir–Ir", "distance_Å": 6.43, "neighbours": 2, "spins": "parallel", "J_meV": 0.01}, {"pair": "Ir–Ir", "distance_Å": 7.63, "neighbours": 4, "spins": "half opposed", "J_meV": -0.06}, {"pair": "Ir–Ir", "distance_Å": 9.06, "neighbours": 4, "spins": "opposed", "J_meV": -0.02}]}, "structure": {"cell": {"a": 9.17, "b": 6.386, "c": 6.433, "beta": 104.08}, "sites": [["Rb", "4i", 0.1908, 0, 0.5871], ["K", "4i", 0.3736, 0, 0.1233], ["Ir", "2a", 0, 0, 0], ["O", "8j", 0.103, 0.2116, 0.1914]], "relaxed_in": "r²SCAN", "starting_structure": "a calculated one from the Open Quantum Materials Database"}, "ground_state": {"method": "r²SCAN", "program": "dft", "energy_above_hull_meV_per_atom": 7, "magnetic_order": "antiferromagnetic"}, "notes_on_the_results": {"notes": ["They are fitted to E = −Σ J e·e over pairs of unit vectors, so a positive J favours parallel spins. There are 7 couplings, out to 9.3 Å, which take in those of longer bonds. Of the couplings, 2 are too small to tell from none, and taken as none. The fit misses the energies by 0.01 meV per spin, where those energies span 2.4 meV per spin.", "All of one atom's couplings add up to: Ir +2.02 meV. In such a sum each counts as positive where it favours this order. In the model, parallel spins lie 2.4 meV per spin above this order, with the structure held.", "Cooled in UppASD, the model ends in a spiral or canted state, 0.02 meV per spin below this order. That gain is 1.9% of the cooled state's energy. In that state the Ir–Ir pairs at 5.59 Å that are parallel in this order have a mean cosine of −0.14, and the Ir–Ir pairs at 5.59 Å that are opposed in this order have a mean cosine of −0.09.", "In a classical Monte Carlo (UppASD) the cooled state orders at 2.3 K, against 7.9 K in mean field. Since that state isn't the collinear order that was calculated, neither of its temperatures is given as a value.", "The remaining notes are on the crystal's structure and ground state.", "The crystal lies 7 meV per atom above another structure of this formula, one from OQMD in space group C2/m too but with its atoms arranged differently.", "Without a U, the gap in r²SCAN of a compound with moments on an open d shell can be several times too narrow."]}, "run_times": {"this_property": ["r²SCAN single point, 14 runs (spin-polarised): from 7 s (18 atoms, 24 k-points) to 28 s (36 atoms, 16 k-points) on 16 vCPUs (Intel Xeon), summing to 3.1 min.", "r²SCAN single point, 6 runs (18 atoms, spin-polarised): from 17 s (24 k-points) to 21 s (30 k-points) on 4 vCPUs (Intel Xeon), summing to 1.8 min.", "UppASD, classical Heisenberg Monte Carlo temperature scan with the model's ground state (2 spins and 16 couplings per cell, supercells of some thousands of spins): 48 s on 16 vCPUs (AMD EPYC).", "Together these used 71 vCPU-minutes."]}}